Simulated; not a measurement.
{"formula": "ZnP3", "space_group": "Pmmn", "property": "Seebeck coefficient against doping and temperature", "of": {"carriers": "electrons"}, "method": {"name": "Boltzmann equation at a constant relaxation time, on r²SCAN's bands with spin–orbit coupling", "program": "The DFT code and BoltzTraP2 26.3.1", "known_error": "In our tests on six undoped semimetals at 300 K, it had the wrong sign in four, and missed the measured coefficients by 9 to 177 μV/K. In later tests with the DFT code on ScAs and WSi₂, whose bands overlap by over 1 eV, it had the right signs, and missed their small coefficients by up to 7 μV/K. Our only test on a doped crystal whose bands overlap by over 0.1 eV in r²SCAN was Cu₃SbSe₄, which is really a semiconductor, and there it missed measured coefficients by up to 340 μV/K."}, "notes": ["Each mass is that of one parabolic band with as many electrons and the same conductivity or Seebeck coefficient. Those are of the electrons alone, and count the undoped crystal's own among them. The Seebeck mass is null where no such band was found.", "While one sign of carrier conducts, the coefficient depends on how the relaxation time changes with energy, and not on its length. The second set of values has scattering in proportion to the density of states, which in doped crystals missed measurements by more, nearly always falling short, and sometimes had the wrong sign. Among undoped semimetals it had the measured sign in CoSi, NbP, NbAs, TaAs and ScAs, but on r²SCAN's bands not in Fe₂VAl.", "Doping only moves the Fermi level in the static crystal's bands, which is crude at 10²¹ per cm³. Phonon drag and polarons are left out, and whether the crystal can be so doped or so heated isn't calculated."], "caution": "Some of these results are doubtful; see the notes after them.", "values": {"seebeck_coefficient_microvolt_per_K": null}, "structure": {"origin_choice": 2, "cell": {"a": 4.195, "b": 7.269, "c": 4.863}, "sites": [["Zn", "2a", 0.25, 0.25, 0.0842], ["P", "2b", 0.25, 0.75, 0.1544], ["P", "4e", 0.25, 0.0022, 0.4044]], "relaxed_in": "r²SCAN", "starting_structure": "a calculated one from the Alexandria database"}, "ground_state": {"method": "r²SCAN", "program": "dft", "energy_above_hull_meV_per_atom": 69, "magnetic_order": "none"}, "notes_on_the_results": {"notes": ["The interpolation misses further points by about 43 meV, which is more than our check allows. So the figures are only a guide, and aren't counted as this crystal's values.", "The undoped crystal's own electrons and holes change the coefficient by 10 μV/K or more up to 10²¹ per cm³ at 300 K, up to 10²¹ at 600 K and up to 10²¹ at 900 K, and the second set's often at heavier doping and lower temperature too. Those values hang on the overlap, and on giving electrons and holes the same relaxation time. r²SCAN can close a real gap.", "The bands have an overlap of 4.67 eV, against an overlap of 4.70 eV without spin–orbit coupling. A narrow gap or an overlap can change much with the method, and these results with it.", "Within 0.3 eV of their bottom, the conduction bands have minima at a point near k = (0, 0.5, 0.07) (one valley). Here k is in the reciprocal axes of the conventional cell. Valleys with a barrier of under 15 meV between them count as one.", "BoltzTraP2 interpolated the bands from 832 k-points that symmetry leaves distinct, and misses further points in and around the overlap by about 43 meV.", "If the real crystal has a gap, even HSE06 may leave it too narrow or closed, since the structure was relaxed without one, which can move the bonds that set it.", "The undoped values hang on the overlap, and the coefficient above all on the assumption that electrons and holes have the same relaxation time.", "The values without an axis are for grains of all orientations side by side. It can conduct under 5% as well along b and along c as it does at best, so the coefficient there is of little use, and a few carriers of the other sign can set it.", "The highest power factor is sought among the dopings of 10¹⁷ to 10²¹ per cm³ that give the coefficient the carriers' own sign, and leave the Fermi level within 0.5 eV of the overlap. At 600 and 900 K it is still rising at one of those limits. At 300, 600 and 900 K its coefficient is under 100 μV/K in size, so the carriers' own conduction of heat would leave a poor thermoelectric."]}, "run_times": {"this_property": ["r²SCAN+SOC single point with band energies, 4 runs (8 atoms, 336 k-points): from 11 s (bands at 56 k-points) to 36 s (bands at 260 k-points) on 16 vCPUs, summing to 79 s.", "BoltzTraP2, band interpolation and Boltzmann transport (8 atoms, 14 bands, 832 irreducible k-points): 30 s on 4 vCPUs (AMD EPYC).", "BoltzTraP2, band interpolation and search for valleys (8 atoms, 14 bands, 832 irreducible k-points): 23 s on 4 vCPUs (AMD EPYC).", "Together these used 25 vCPU-minutes."]}}